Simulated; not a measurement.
{"formula": "Fe3O3(PO4)", "space_group": "R3m", "property": "surface energy and band edges", "of": {"face": "(0 2 -2 1)", "terminations": ["O, with Fe2O2 at 0.25 Å beneath it as cut", "O, with 2 O at 0.78 Å beneath it as cut"]}, "method": {"name": "r²SCAN+U (U = 2.5 eV on Fe) on a slab", "program": "dft"}, "notes": ["The cut breaks 9.7 Fe–O (1.92 to 2.18 Å) bonds per nm², for the two new faces together.", "The slab's two sides differ, so its energy and stress are their means, and any pair of numbers is in the order of the terminations.", "With a U, the d or f electrons at a face may have several states, and no other was sought.", "The slab is bare and stoichiometric. A learned potential (PET-OMat) chose its cut.", "The remaining notes are on the crystal's structure and ground state.", "In our tests on oxides, the gap in r²SCAN with a U missed measured ones by 0.5 eV on average, and was about as often too wide as too narrow.", "r²SCAN+U can choose the wrong magnetic order, or give one to a crystal that really has none."], "caution": "Some of these results are doubtful; see the notes after them.", "structure": {"cell": {"a": 8.03, "c": 6.871}, "sites": [["Fe", "9b", 0.1298, 0.8702, 0], ["P", "3a", 0, 0, 0.5922], ["O", "3a", 0, 0, 0.8223], ["O", "9b", 0.2066, 0.7934, 0.7745], ["O", "9b", 0.2283, 0.7717, 0.1966]], "relaxed_in": "r²SCAN+U (U = 2.5 eV on Fe)", "starting_structure": "a measured one from the Crystallography Open Database", "slab": {"atoms": 66, "thickness_A": 18.6, "surface_cell": {"a": 6.52, "b": 6.52, "gamma": 76.1}}}, "values": {"mean_surface_energy_J_per_m2": null, "ionisation_energy_eV": null, "electron_affinity_eV": null}, "ground_state": {"method": "r²SCAN+U", "program": "dft", "energy_above_hull_meV_per_atom": 6, "magnetic_order": "antiferromagnetic"}, "notes_on_the_results": {"notes": ["As cut, the slab has an electric field inside, from a polar cut or from charge that passes between its sides, and it wasn't relaxed. Another termination of this face needn't have one. Such a field tilts a slab's levels, and makes its energy depend on its thickness. So its figures are unreliable, and none is given as a value."], "on_the_method": {"known_error": "None applies, since it gives no value."}}, "run_times": {"this_property": ["The learned potential PET-OMat, first guess at the structure, which DFT may not use (22 atoms): 8 s on 4 vCPUs (AMD EPYC).", "The learned potential PET-OMat, screening and relaxations of candidate slabs, 6 runs: from 14 s (at most 96 atoms) to 7.2 min (at most 200 atoms, 7 faces) on 16 vCPUs, summing to 22 min.", "r²SCAN+U single point, 16 runs (spin-polarised): from 20 s (44 atoms, 32 k-points) to 14 min (176 atoms, 4 k-points, cell with vacuum) on 16 vCPUs (AMD EPYC), summing to 81 min.", "r²SCAN+U single point, 4 runs (22 atoms, spin-polarised): from 20 s (4×4×4 k-mesh) to 49 s (60 k-points) on 4 vCPUs (AMD EPYC), summing to 2.2 min.", "r²SCAN+U single point, 5 runs (spin-polarised, cell with vacuum): from 6.2 min (110 atoms, 63 k-points) to 39 min (176 atoms, 36 k-points) on 32 vCPUs (AMD EPYC), summing to 2.1 h.", "r²SCAN+U relaxation in a fixed cell, 4 runs (spin-polarised, cell with vacuum): from 97 s (66 atoms, 6 k-points, 6 steps) to 7.7 min (66 atoms, 30 k-points, 5 steps) on 16 vCPUs (AMD EPYC), summing to 17 min.", "r²SCAN+U relaxation in a fixed cell (110 atoms, 30 k-points, spin-polarised, cell with vacuum, 7 steps): 15 min on 32 vCPUs (AMD EPYC).", "HSE06 single point (22 atoms, 32 k-points, spin-polarised): 26 s on 16 vCPUs (AMD EPYC).", "r²SCAN+U single point with band energies (22 atoms, 32 k-points, bands at 1 k-point, spin-polarised): 17 s on 4 vCPUs (AMD EPYC).", "r²SCAN+U single point with band energies (110 atoms, 8 k-points, bands at 17 k-points, spin-polarised, cell with vacuum): 5.7 min on 16 vCPUs (AMD EPYC).", "HSE06 single point, unfinished, 2 runs (66 atoms, spin-polarised, cell with vacuum): 5.0 h (4 k-points) and 7.6 h (12 k-points) on 16 vCPUs (AMD EPYC).", "Together these used 311 vCPU-hours.", "These runs were for 6 cuts of its faces together."]}}